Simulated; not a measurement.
{"formula": "Ag3PtCl6F2", "space_group": "C2/m", "property": "band gap", "method": {"name": "HSE06, without phonons or spin–orbit coupling", "program": "dft", "known_error": "We have no test on such magnets, and in our tests on 44 magnetic insulators of 3d metals HSE06 missed the measured gap by 0.7 eV on average."}, "notes": ["The least direct gap is taken within one spin.", "HSE06 with spin–orbit coupling isn't set up here for magnets.", "Spin–orbit coupling, which is left out, may change this gap.", "Coordinates of k are in the reciprocal axes of the conventional cell.", "The remaining notes are on the crystal's structure and ground state.", "Without a U, r²SCAN can turn an insulating oxide or halide with moments into a metal.", "r²SCAN can give a metal moments that are too large, or that the real one lacks, and can choose the wrong order."], "caution": "The crystal's structure or ground state is in some doubt; see the notes after the results.", "values": {"band_gap_eV": 0.08, "gap_type": "indirect", "valence_top_at": "zone-boundary point k = (0, 0, 0.5)", "conduction_bottom_at": "zone-boundary point k = (1, 0, 0)", "least_direct_gap_eV": 0.12, "least_direct_gap_at": "zone-boundary point k = (0, 0, 0.5)", "band_gap_with_spin_orbit_eV": null, "sizes_of_the_largest_moments_within_atomic_spheres_μB": {"Ag": 0.37, "F": 0.12}}, "structure": {"cell": {"a": 13.515, "b": 6.861, "c": 5.877, "beta": 109.37}, "sites": [["Ag", "2a", 0, 0, 0], ["Ag", "4f", 0.25, 0.25, 0.5], ["Pt", "2d", 0, 0.5, 0.5], ["Cl", "4i", 0.3939, 0, 0.7399], ["Cl", "8j", 0.1036, 0.2575, 0.746], ["F", "4i", 0.1485, 0, 0.2677]], "relaxed_in": "r²SCAN", "starting_structure": "a calculated one from the Alexandria database"}, "ground_state": {"method": "r²SCAN", "program": "dft", "energy_above_hull_meV_per_atom": 43, "band_gap_eV": 0.0, "band_gap_with_spin_orbit_eV": 0.0, "magnetic_order": "ferromagnetic", "kind_of_order_is_decided_in_this_method": false}, "notes_on_the_results": {"notes": ["Both edges belong to the minority spin.", "The remaining notes are on the crystal's structure and ground state.", "The magnetic order is undecided, since the lowest states are too close to rank with confidence."]}, "run_times": {"this_property": ["HSE06 single point with band energies, 3 runs (12 atoms, 60 k-points, spin-polarised): from 85 s (bands at 10 k-points) to 1.8 min (bands at 5 k-points) on 16 vCPUs (Intel Xeon), summing to 4.6 min.", "PBEsol+U single point, 2 runs (12 atoms, 12 k-points, spin-polarised): 12 s each on 4 vCPUs (Intel Xeon).", "PBEsol+U search for the lowest filling of the orbitals (12 atoms, 12 k-points, spin-polarised, light settings): 11 s on 4 vCPUs (Intel Xeon).", "Together these used 76 vCPU-minutes."]}}